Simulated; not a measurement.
{"formula": "Ni8PdPt6", "space_group": "C2/m", "property": "plasma frequency and Fermi velocity", "method": {"name": "r²SCAN", "program": "The DFT code and BoltzTraP2 26.3.1", "known_error": "In our tests on 28 metals, its plasma frequencies missed the measured ones by 13% in the median and were mostly too high, most of all in the magnets Fe and FeSn, at 1.7 and 2.6 times the measured."}, "notes": ["BoltzTraP2 interpolated the bands from 6556 irreducible k-points. The sums over the Fermi surface are at 300 K, without spin–orbit coupling. The plasma frequency is Drude's, unscreened. All electrons are taken to have one mean free path λ, which isn't calculated. Correlations that make electrons heavier are left out.", "These are the figures of the magnetic order that is given, and can change much with that order.", "The remaining notes are on the crystal's structure and ground state.", "r²SCAN can give a metal moments that are too large, or that the real one lacks, and can choose the wrong order."], "structure": {"cell": {"a": 8.267, "b": 11.23, "c": 5.894, "beta": 134.6}, "sites": [["Ni", "4g", 0, 0.3325, 0], ["Ni", "4i", 0.4004, 0, 0.5965], ["Ni", "8j", 0.1035, 0.1671, 0.4048], ["Pd", "2a", 0, 0, 0], ["Pt", "4i", 0.2122, 0, 0.796], ["Pt", "8j", 0.1986, 0.3302, 0.7947]], "relaxed_in": "r²SCAN", "starting_structure": "a calculated one from the Alexandria database"}, "values": {"plasma_frequency_eV": 4.48, "rms_fermi_velocity_1e5_m_per_s": 3.39, "resistivity_times_mean_free_path_1e-16_ohm_m2": 11.0, "lowest_plasma_frequency_eV": 4.2, "highest_plasma_frequency_eV": 4.85, "resistivity_times_mean_free_path_along_best_axis_1e-16_ohm_m2": 9.52, "resistivity_times_mean_free_path_along_worst_axis_1e-16_ohm_m2": 12.4, "spin_polarisation_of_current_percent": 52}, "ground_state": {"method": "r²SCAN", "program": "dft", "energy_above_hull_meV_per_atom": 33, "magnetic_order": "ferromagnetic"}, "notes_on_the_results": {"notes": ["The plasma frequency is 4.85 eV at 5° from [10−1], 4.37 at 21° from [101] and 4.20 along b, with a root mean square of 4.48.", "The resistivity times λ is 9.52 × 10⁻¹⁶ Ω m² at 19° from c, 11.7 at 19° from the normal to the bc plane and 12.4 along b, with a harmonic mean of 11.0.", "The mean plasma frequency is 3.90 eV for the majority spin and 2.21 eV for the minority spin, which add in squares. In these sums the two spins have 0.17 and 0.70 states per eV and atom, with root-mean-square velocities of 6.76 and 1.85 × 10⁵ m/s. With one relaxation time, the current's spin polarisation is 52%, in favour of the majority spin."]}, "run_times": {"this_property": ["r²SCAN single point with band energies, 47 runs (15 atoms, 432 k-points, spin-polarised): from 36 s (bands at 147 k-points) to 3.8 min (bands at 160 k-points) on 16 vCPUs, summing to 88 min.", "BoltzTraP2, band interpolation and Boltzmann transport, 4 runs (15 atoms): from 18 s (25 bands, 294 irreducible k-points) to 39 s (26 bands, 2,186 irreducible k-points) on 4 vCPUs (AMD EPYC), summing to 99 s.", "BoltzTraP2, band interpolation and Boltzmann transport (15 atoms, 26 bands, 6,556 irreducible k-points): 2.1 min on 32 vCPUs (AMD EPYC).", "Together these used 25 vCPU-hours."]}}